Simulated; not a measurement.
{"formula": "MgPt5Te", "space_group": "P4/mmm", "property": "optical response and colour of a metal", "method": {"name": "r²SCAN", "program": "dft", "known_error": "In our tests on 21 metals, its reflectance near 633 nm missed the measured one by 4 percentage points in the median, but by 19 to 28 in copper, TiN and AuAl₂, and in an earlier test by 38 in VN."}, "notes": ["The spectrum is that of independent particles, without local fields or spin–orbit coupling. The free electrons' damping isn't calculated, but taken as 0.1 eV. The transitions between bands are smeared by 0.1 eV, and their lifetimes, which would smooth peaks and dips, are left out.", "A reflectance is a flat surface's at normal incidence, and the colour is that of its mirror reflection in daylight. They and ε are means over polarisations. The film is free-standing and has that mean ε, and the sunlight is AM1.5G. The sphere is far smaller than the wavelength, and a value for a range is a mean over photon energy.", "The lowest plasmon is taken as the first energy at which ε₁ rises through zero with an ε₂ under 2, or under 5 if that zero is sharp. The strongest peak of energy loss can lie far higher. Over 8 eV ε₁ often grazes zero, so the plasmon can be many eV wide, and another zero could have counted. Its energy hasn't been tested against measurement."], "structure": {"cell": {"a": 3.987, "c": 7.512}, "sites": [["Mg", "1a", 0, 0, 0], ["Pt", "1c", 0.5, 0.5, 0], ["Pt", "4i", 0, 0.5, 0.2582], ["Te", "1d", 0.5, 0.5, 0.5]], "relaxed_in": "r²SCAN", "starting_structure": "a calculated one from the Open Quantum Materials Database"}, "values": {"unscreened_plasma_energy_of_free_electrons_eV": 2.4, "least_unscreened_plasma_energy_over_polarisations_eV": 2.22, "polarisation_of_plasmon_and_onset": "across c", "lowest_plasmon_eV": 20.66, "interband_onset_eV": null, "reflectance_percent": {"450 nm": 61, "550 nm": 70, "633 nm": 69, "650 nm": 70}, "permittivity_at_633_nm": {"ε1": -15, "ε2": 35}, "interband_ε2": {"0.5 eV": 51, "0.75 eV": 58, "1 eV": 53, "1.25 eV": 77, "1.5 eV": 66, "2 eV": 33, "3 eV": 14, "5 eV": 5.6}, "plasmonic_quality_−ε1/ε2_at_633_nm": 0.42, "colour_CIELAB": {"L*": 87, "a*": -3, "b*": 6, "C*": 7}, "sunlight_absorbed_by_an_opaque_piece_percent": 32, "daylight_through_a_10_nm_film_percent": 15, "width_of_hyperbolic_range_eV": 0.0, "absorption_of_a_small_sphere_in_water_um2_per_um3": {"400 to 700 nm": 13, "700 to 1350 nm": 2.1}, "mean_interband_ε2_from_800_to_2500_nm": 64}, "ground_state": {"method": "r²SCAN", "program": "dft", "energy_above_hull_meV_per_atom": 33, "magnetic_order": "none"}, "notes_on_the_results": {"notes": ["The free electrons' plasma energy is 2.40 eV (2.5 across c and 2.2 along c). The plasmon is given for light polarised across c, where the crystal conducts best. That polarisation's ε₁ first rises through zero at 0.27 eV, but with an ε₂ of 38 that is too damped to count as a plasmon. The lowest zero that is sharp, or has little loss, is the plasmon at 20.66 eV.", "Up to 8 eV, the mean ε₂ of the transitions between bands has a local peak of 80 at 1.3 eV. For light polarised across c, the ε₂ of the transitions between bands is already over 1 at 0.3 eV, the lowest energy that is looked at, so no onset is given. A clear window, in which it stays under 1 just above the plasmon, is looked for only where the plasmon lies under 5 eV.", "At 633 nm, depending on the polarisation, it reflects 66% across c and 76% along c, a contrast of 9 points by the unrounded values.", "The absorption of a small sphere of it in water has no strong, clear peak between 0.5 and 5 eV, but rises to 83 μm² per μm³ by 5 eV. The sphere's plasmon needs ε₁ near −3.5 and a small ε₂.", "From 5.37 eV to 5.51 eV, ε₁ is negative for one polarisation and positive for another. But to count as hyperbolic it has to be larger in size than ε₂ in both, and no such range is 0.05 eV wide. Within that stretch it comes nearest at 5.44 eV, where ε is −0.76 + 6.0i across c and 0.08 + 5.7i along c."]}, "run_times": {"this_property": ["r²SCAN single point with independent-particle optics (7 atoms, 486 k-points, 120 bands, k·p interpolation between the k-points): 89 s on 4 vCPUs (AMD EPYC)."]}}